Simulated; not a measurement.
{"formula": "CuInSn", "space_group": "F-43m", "property": "electron–phonon coupling and superconductivity", "method": {"name": "Harmonic phonons and their coupling to the electrons by linear response in PBEsol, with spin–orbit coupling, and then the isotropic Eliashberg equations, with an assumed μ* of 0.13, the conventional value (arXiv:cond-mat/9604124), which we take at the phonons' root mean square energy", "program": "dft", "known_error": "In our tests on 11 heavy superconductors it gave 0.4 to 3.4 times the measured transition temperatures, and typically 0.8 times."}, "notes": ["The mesh of phonons stands for a supercell 13 Å wide. The electrons' smearing of 0.4 eV, with which the phonons were calculated, can hide a weak charge-density wave. For the sums over the Fermi surface, the phonons and their coupling were interpolated onto a much denser mesh.", "A transition temperature of zero means that none was found down to 0.1 K.", "Our own script gets the gap at 0 K, which is Δ and not 2Δ, from the isotropic transition by Mitrović's fit, the coherence length from that gap, and the penetration depth from λ and the plasma energy, as means over directions for a crystal without defects.", "It's in PBEsol since we don't run r²SCAN's linear response with spin–orbit coupling.", "The remaining notes are on the crystal's structure and ground state.", "r²SCAN puts grey tin, the reference for Sn, about 0.1 eV per atom too far below white tin, the metal (against the real difference in Mehl et al., arXiv:2010.07168). So a metal's formation energy can be about 0.1 eV too high for each Sn atom, as our fit to measured intermetallics also finds, with a wide scatter. That changes its energy above the hull only where elemental Sn is a competing phase."], "caution": "Some of these results are doubtful; see the notes after them.", "values": {"electron_phonon_coupling_lambda": 0.39, "lambda_by_the_element_that_moves": {"Cu": 0.11, "In": 0.14, "Sn": 0.14}, "three_lowest_branches_share_of_lambda_percent": 44, "most_strongly_coupled_share_of_the_zone_that_gives_half_of_lambda_percent": 40, "superconducting_temperature_K": 0.16, "superconducting_temperature_at_other_mu_star_K": {"0.10": 0.41, "0.16": 0}, "superconducting_temperature_anisotropic_K": 0.18, "superconducting_temperature_by_mcmillans_formula_K": 0.19, "superconducting_temperature_by_allen_and_dynes_formula_K": 0.19, "superconducting_gap_meV": 0.025, "london_penetration_depth_nm": 31, "coherence_length_nm": 7000, "sommerfeld_coefficient_with_phonon_enhancement_mJ_per_K2_per_mol_of_formula_units": 3.5, "states_of_both_spins_at_fermi_level_per_eV_per_atom": 0.35, "plasma_energy_eV": 7.6, "root_mean_square_fermi_speed_1e6_m_per_s": 1.15, "coupling_weighted_logarithmic_mean_phonon_energy_meV": 11, "coupling_weighted_root_mean_square_phonon_energy_meV": 13, "lambda_times_mean_square_phonon_energy_meV2": 64, "phonon_energy_below_which_half_of_lambda_lies_meV": 12, "highest_phonon_energy_meV": 22}, "structure": {"cell": {"a": 6.35}, "sites": [["Cu", "4a", 0, 0, 0], ["In", "4c", 0.25, 0.25, 0.25], ["Sn", "4d", 0.75, 0.75, 0.75]], "relaxed_in": "r²SCAN", "starting_structure": "a calculated one from the Alexandria database"}, "ground_state": {"method": "r²SCAN", "program": "dft", "energy_above_hull_meV_per_atom": 26, "magnetic_order": "none"}, "notes_on_the_results": {"notes": ["The values aren't for the structure given, but for the one to which it relaxes again in PBEsol without spin–orbit coupling, where its volume is 1.6% smaller.", "The anisotropic transition temperature is from equations that let the gap vary over the Fermi surface, and follow the density of states away from the Fermi level. At a quarter of that temperature, the middle 90% of the states at the Fermi level have gaps of 0.022 to 0.032 meV, a spread of 38% of their mean. With a transition under 1 K, that spread is unsure, and isn't among the values.", "With an eighth of the points on the mesh for the Fermi surface, λ comes out within 1%, and the transition within 0.1 K. The full mesh's density of states is within 3% of the converged one. The phonons' own mesh wasn't refined. The phonons were calculated directly at none of the wavevectors that would double the primitive cell, so an instability there could be missed."]}, "run_times": {"this_property": ["PBEsol single point (3 atoms, 5×5×5 k-mesh): 2 s on 4 vCPUs (AMD EPYC).", "PBEsol relaxation, 2 runs (3 atoms): 4 s (9×9×9 k-mesh, 5 steps) and 9 s (15×15×15 k-mesh, 4 steps) on 4 vCPUs (AMD EPYC).", "PBEsol+SOC DFPT electron–phonon coupling with its ground state, Boltzmann resistivity and Eliashberg equations (3 atoms, 9×9×9 k-mesh, 3×3×3 q-mesh, 22×22×22 fine k- and q-mesh): 13 min on 60 vCPUs (Intel Xeon).", "Together these used 13 vCPU-hours."]}}